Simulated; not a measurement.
{"material": "amorphous Al₀.₈Ca₀.₂O₀.₈₅N₀.₃₇ on 4H-SiC", "family": "amorphous insulators on GaN and silicon carbide", "design": {"channel": "4H-SiC", "host": "Al", "guest": "Ca", "share": 0.2, "nitrogen": 0.3}, "what": "one periodic stack of amorphous Al₀.₈Ca₀.₂O₀.₈₅N₀.₃₇ and 4H-SiC(0001), with two interfaces", "formula": "Al43Ca11C120H24N23O53Si120", "method": "Quenched from the melt with the learned potential PET-MAD, and partly relaxed in r²SCAN with the channel's inner planes held. The barriers use this stack's line-up, HSE06 edges for the channel, and dielectric-dependent PBE0 edges for the vibrating glass. The channel is two mirrored halves, whose backs are capped with hydrogen and face each other across a gap.", "check_against_measurements": {"summary": "Barriers for holes were compared with 18 photoemission values from three groups, mostly of simple oxides on GaN. A change of insulator within one group's values was 0.63 eV off, against 1.03 eV for predicting no change, but among the metal oxides alone it was hardly better than predicting no change. Barriers for electrons failed the same check (1.6 eV off, no better than no change), and oxynitrides, the interface's own dipole and the other properties are unchecked.", "properties": {"barrier for holes": {"bar": "missed, with an error in a change of 0.63 eV, where 0.5 was allowed and predicting no change gives 1.03", "least_change_taken_as_resolved": "0.65 eV"}}, "failed": {"barrier for electrons": "an error in a change of 1.63 eV, against a bar of 0.50 and 1.60 for predicting no change"}}, "known_limit": "Against 12 measured cases on GaN and SiC, ten of this method's conduction edges were within about 0.8 eV, as often high as low. MgO's was about 3 eV too low, and that of an oxide of Al and Ti 1.5 eV too high. So a change in the barrier for electrons between insulators was no better than predicting none.", "caveats": ["By our own rule, a cell is partly crystallised if its cations' strongest Bragg peak is over half a perfect crystal's. Glassy ones have 0.15 to 0.4 of it, and some lie between.", "The hybrid's gaps of these glasses can miss those of real films by about 2 eV either way. Silica's is 9.9 eV against a measured 8.9 (Afanas'ev and Stesmans, 2000), and MgO's barriers on GaN are 2.3 eV for holes and 0.1 for electrons, against a measured 1.2 and 2.8 (Supardan and colleagues, 2019)."], "against_photoemission": "This very pair wasn't compared. In the check's Al₂O₃ on 4H-SiC, the insulator's conduction edge over the channel's valence edge is 0.82 eV below one group's measured value, and the barrier for holes is 0.71 eV above one group's measured value. Nitrogen moves the valence edge, and this design may miss by another amount.", "quench_ps": 14.1, "partly_crystallised": false, "strongest_bragg_peak_of_the_cations": 0.25, "barriers_ev": {"electrons": 0.655, "holes": 1.212}, "r2scan_gap_at_one_k_point_ev": 2.198, "largest_force_left_ev_angstrom": 0.083, "structure_from_learned_potential": {"lattice_angstrom": [[9.228, 5.328, 0.0], [-9.228, 5.328, 0.0], [0.0, 0.0, 46.573]], "sites_fractional": [["Si", 0.0005, 0.5026, 0.5886], ["Si", 0.1672, 0.8361, 0.5864], ["Si", 0.9985, 0.0037, 0.5867], ["Si", 0.169, 0.3368, 0.589], ["Si", 0.3348, 0.6708, 0.589], ["Si", 0.3331, 0.1691, 0.5878], ["Si", 0.5035, 0.5033, 0.5909], ["Si", 0.6645, 0.8337, 0.5923], ["Si", 0.4994, 0.0038, 0.5885], ["Si", 0.6683, 0.3381, 0.5872], ["Si", 0.8375, 0.6723, 0.589], ["Si", 0.8314, 0.1688, 0.5871], ["C", 0.1671, 0.6687, 0.5745], ["C", 0.3336, 0.0025, 0.5747], ["C", 0.1665, 0.1692, 0.5745], ["C", 0.3364, 0.5039, 0.5759], ["C", 0.5012, 0.8369, 0.5761], ["C", 0.5004, 0.3364, 0.5751], ["C", 0.6672, 0.6696, 0.5762], ["C", 0.8299, 0.0008, 0.5754], ["C", 0.6663, 0.1695, 0.5743], ["C", 0.8351, 0.5034, 0.5747], ["C", 0.002, 0.8383, 0.5742], ["C", 0.0003, 0.3351, 0.5757], ["Si", 0.1667, 0.6667, 0.5342], ["Si", 0.3335, 0.0004, 0.5341], ["Si", 0.1667, 0.1673, 0.5342], ["Si", 0.3346, 0.501, 0.535], ["Si", 0.5006, 0.8337, 0.5351], ["Si", 0.5001, 0.3346, 0.5345], ["Si", 0.666, 0.6671, 0.5354], ["Si", 0.8319, 0.9993, 0.5345], ["Si", 0.6665, 0.1669, 0.534], ["Si", 0.8336, 0.5007, 0.5344], ["Si", 0.0, 0.8339, 0.5339], ["Si", 0.0002, 0.3337, 0.5346], ["C", 0.1667, 0.5, 0.5209], ["C", 0.3333, 0.8333, 0.5209], ["C", 0.1667, 1.0, 0.5209], ["C", 0.3333, 0.3333, 0.5209], ["C", 0.5, 0.6667, 0.5209], ["C", 0.5, 0.1667, 0.5209], ["C", 0.6667, 0.5, 0.5209], ["C", 0.8333, 0.8333, 0.5209], ["C", 0.6667, 1.0, 0.5209], ["C", 0.8333, 0.3333, 0.5209], ["C", 0.0, 0.6667, 0.5209], ["C", 0.0, 0.1667, 0.5209], ["Si", 0.1667, 0.5, 0.4803], ["Si", 0.3333, 0.8333, 0.4803], ["Si", 0.1667, 1.0, 0.4803], ["Si", 0.3333, 0.3333, 0.4803], ["Si", 0.5, 0.6667, 0.4803], ["Si", 0.5, 0.1667, 0.4803], ["Si", 0.6667, 0.5, 0.4803], ["Si", 0.8333, 0.8333, 0.4803], ["Si", 0.6667, 1.0, 0.4803], ["Si", 0.8333, 0.3333, 0.4803], ["Si", 0.0, 0.6667, 0.4803], ["Si", 0.0, 0.1667, 0.4803], ["C", 0.1667, 0.6667, 0.4667], ["C", 0.3333, 0.0, 0.4667], ["C", 0.1667, 0.1667, 0.4667], ["C", 0.3333, 0.5, 0.4667], ["C", 0.5, 0.8333, 0.4667], ["C", 0.5, 0.3333, 0.4667], ["C", 0.6667, 0.6667, 0.4667], ["C", 0.8333, 0.0, 0.4667], ["C", 0.6667, 0.1667, 0.4667], ["C", 0.8333, 0.5, 0.4667], ["C", 0.0, 0.8333, 0.4667], ["C", 0.0, 0.3333, 0.4667], ["Si", 0.1667, 0.6667, 0.4262], ["Si", 0.3333, 0.0, 0.4262], ["Si", 0.1667, 0.1667, 0.4262], ["Si", 0.3333, 0.5, 0.4262], ["Si", 0.5, 0.8333, 0.4262], ["Si", 0.5, 0.3333, 0.4262], ["Si", 0.6667, 0.6667, 0.4262], ["Si", 0.8333, 0.0, 0.4262], ["Si", 0.6667, 0.1667, 0.4262], ["Si", 0.8333, 0.5, 0.4262], ["Si", 0.0, 0.8333, 0.4262], ["Si", 0.0, 0.3333, 0.4262], ["C", 1.0, 0.5, 0.4128], ["C", 0.1667, 0.8333, 0.4128], ["C", 0.0, 0.0, 0.4128], ["C", 0.1667, 0.3333, 0.4128], ["C", 0.3333, 0.6667, 0.4128], ["C", 0.3333, 0.1667, 0.4128], ["C", 0.5, 0.5, 0.4128], ["C", 0.6667, 0.8333, 0.4128], ["C", 0.5, 1.0, 0.4128], ["C", 0.6667, 0.3333, 0.4128], ["C", 0.8333, 0.6667, 0.4128], ["C", 0.8333, 0.1667, 0.4128], ["Si", 1.0, 0.5, 0.3722], ["Si", 0.1667, 0.8333, 0.3722], ["Si", 0.0, 0.0, 0.3722], ["Si", 0.1667, 0.3333, 0.3722], ["Si", 0.3333, 0.6667, 0.3722], ["Si", 0.3333, 0.1667, 0.3722], ["Si", 0.5, 0.5, 0.3722], ["Si", 0.6667, 0.8333, 0.3722], ["Si", 0.5, 1.0, 0.3722], ["Si", 0.6667, 0.3333, 0.3722], ["Si", 0.8333, 0.6667, 0.3722], ["Si", 0.8333, 0.1667, 0.3722], ["C", 0.1667, 0.6667, 0.3586], ["C", 0.3333, 0.0, 0.3586], ["C", 0.1667, 0.1667, 0.3586], ["C", 0.3333, 0.5, 0.3586], ["C", 0.5, 0.8333, 0.3586], ["C", 0.5, 0.3333, 0.3586], ["C", 0.6667, 0.6667, 0.3586], ["C", 0.8333, 0.0, 0.3586], ["C", 0.6667, 0.1667, 0.3586], ["C", 0.8333, 0.5, 0.3586], ["C", 0.0, 0.8333, 0.3586], ["C", 0.0, 0.3333, 0.3586], ["H", 0.1667, 0.6667, 0.3356], ["H", 0.3333, 0.0, 0.3356], ["H", 0.1667, 0.1667, 0.3356], ["H", 0.3333, 0.5, 0.3356], ["H", 0.5, 0.8333, 0.3356], ["H", 0.5, 0.3333, 0.3356], ["H", 0.6667, 0.6667, 0.3356], ["H", 0.8333, 0.0, 0.3356], ["H", 0.6667, 0.1667, 0.3356], ["H", 0.8333, 0.5, 0.3356], ["H", 0.0, 0.8333, 0.3356], ["H", 0.0, 0.3333, 0.3356], ["Si", 0.9966, 0.5005, 0.9976], ["Si", 0.1611, 0.8384, 0.0004], ["Si", 0.001, 0.0022, 0.0021], ["Si", 0.1697, 0.3296, 0.0002], ["Si", 0.3315, 0.6696, 0.9966], ["Si", 0.3366, 0.1676, 0.0016], ["Si", 0.4941, 0.4993, 0.9994], ["Si", 0.6708, 0.8391, 0.0009], ["Si", 0.5045, 0.0042, 0.0004], ["Si", 0.6658, 0.3328, 0.0002], ["Si", 0.8273, 0.6669, 0.9992], ["Si", 0.836, 0.1698, 0.0019], ["C", 0.1651, 0.6696, 0.0114], ["C", 0.3348, 0.9999, 0.0132], ["C", 0.1704, 0.1665, 0.015], ["C", 0.3311, 0.5034, 0.0128], ["C", 0.4999, 0.8349, 0.012], ["C", 0.5015, 0.3364, 0.0135], ["C", 0.662, 0.6678, 0.013], ["C", 0.8346, 0.0032, 0.015], ["C", 0.6676, 0.1691, 0.0143], ["C", 0.8318, 0.5, 0.0127], ["C", 0.9955, 0.8325, 0.0143], ["C", 0.0036, 0.3373, 0.0126], ["Si", 0.1663, 0.6666, 0.0531], ["Si", 0.3335, 0.9996, 0.0542], ["Si", 0.1676, 0.1669, 0.0548], ["Si", 0.3329, 0.5012, 0.0536], ["Si", 0.4995, 0.833, 0.0536], ["Si", 0.5006, 0.3345, 0.0542], ["Si", 0.6656, 0.6667, 0.0538], ["Si", 0.8334, 0.0003, 0.0548], ["Si", 0.6667, 0.1672, 0.0546], ["Si", 0.8333, 0.5, 0.0536], ["Si", 0.999, 0.8326, 0.0544], ["Si", 0.0011, 0.3348, 0.0537], ["C", 0.1667, 0.5, 0.0675], ["C", 0.3333, 0.8333, 0.0675], ["C", 0.1667, 1.0, 0.0675], ["C", 0.3333, 0.3333, 0.0675], ["C", 0.5, 0.6667, 0.0675], ["C", 0.5, 0.1667, 0.0675], ["C", 0.6667, 0.5, 0.0675], ["C", 0.8333, 0.8333, 0.0675], ["C", 0.6667, 1.0, 0.0675], ["C", 0.8333, 0.3333, 0.0675], ["C", 0.0, 0.6667, 0.0675], ["C", 0.0, 0.1667, 0.0675], ["Si", 0.1667, 0.5, 0.1081], ["Si", 0.3333, 0.8333, 0.1081], ["Si", 0.1667, 1.0, 0.1081], ["Si", 0.3333, 0.3333, 0.1081], ["Si", 0.5, 0.6667, 0.1081], ["Si", 0.5, 0.1667, 0.1081], ["Si", 0.6667, 0.5, 0.1081], ["Si", 0.8333, 0.8333, 0.1081], ["Si", 0.6667, 1.0, 0.1081], ["Si", 0.8333, 0.3333, 0.1081], ["Si", 0.0, 0.6667, 0.1081], ["Si", 0.0, 0.1667, 0.1081], ["C", 0.1667, 0.6667, 0.1217], ["C", 0.3333, 0.0, 0.1217], ["C", 0.1667, 0.1667, 0.1217], ["C", 0.3333, 0.5, 0.1217], ["C", 0.5, 0.8333, 0.1217], ["C", 0.5, 0.3333, 0.1217], ["C", 0.6667, 0.6667, 0.1217], ["C", 0.8333, 0.0, 0.1217], ["C", 0.6667, 0.1667, 0.1217], ["C", 0.8333, 0.5, 0.1217], ["C", 0.0, 0.8333, 0.1217], ["C", 0.0, 0.3333, 0.1217], ["Si", 0.1667, 0.6667, 0.1622], ["Si", 0.3333, 0.0, 0.1622], ["Si", 0.1667, 0.1667, 0.1622], ["Si", 0.3333, 0.5, 0.1622], ["Si", 0.5, 0.8333, 0.1622], ["Si", 0.5, 0.3333, 0.1622], ["Si", 0.6667, 0.6667, 0.1622], ["Si", 0.8333, 0.0, 0.1622], ["Si", 0.6667, 0.1667, 0.1622], ["Si", 0.8333, 0.5, 0.1622], ["Si", 0.0, 0.8333, 0.1622], ["Si", 0.0, 0.3333, 0.1622], ["C", 1.0, 0.5, 0.1756], ["C", 0.1667, 0.8333, 0.1756], ["C", 0.0, 0.0, 0.1756], ["C", 0.1667, 0.3333, 0.1756], ["C", 0.3333, 0.6667, 0.1756], ["C", 0.3333, 0.1667, 0.1756], ["C", 0.5, 0.5, 0.1756], ["C", 0.6667, 0.8333, 0.1756], ["C", 0.5, 1.0, 0.1756], ["C", 0.6667, 0.3333, 0.1756], ["C", 0.8333, 0.6667, 0.1756], ["C", 0.8333, 0.1667, 0.1756], ["Si", 1.0, 0.5, 0.2162], ["Si", 0.1667, 0.8333, 0.2162], ["Si", 0.0, 0.0, 0.2162], ["Si", 0.1667, 0.3333, 0.2162], ["Si", 0.3333, 0.6667, 0.2162], ["Si", 0.3333, 0.1667, 0.2162], ["Si", 0.5, 0.5, 0.2162], ["Si", 0.6667, 0.8333, 0.2162], ["Si", 0.5, 1.0, 0.2162], ["Si", 0.6667, 0.3333, 0.2162], ["Si", 0.8333, 0.6667, 0.2162], ["Si", 0.8333, 0.1667, 0.2162], ["C", 0.1667, 0.6667, 0.2298], ["C", 0.3333, 0.0, 0.2298], ["C", 0.1667, 0.1667, 0.2298], ["C", 0.3333, 0.5, 0.2298], ["C", 0.5, 0.8333, 0.2298], ["C", 0.5, 0.3333, 0.2298], ["C", 0.6667, 0.6667, 0.2298], ["C", 0.8333, 0.0, 0.2298], ["C", 0.6667, 0.1667, 0.2298], ["C", 0.8333, 0.5, 0.2298], ["C", 0.0, 0.8333, 0.2298], ["C", 0.0, 0.3333, 0.2298], ["H", 0.1667, 0.6667, 0.2528], ["H", 0.3333, 0.0, 0.2528], ["H", 0.1667, 0.1667, 0.2528], ["H", 0.3333, 0.5, 0.2528], ["H", 0.5, 0.8333, 0.2528], ["H", 0.5, 0.3333, 0.2528], ["H", 0.6667, 0.6667, 0.2528], ["H", 0.8333, 0.0, 0.2528], ["H", 0.6667, 0.1667, 0.2528], ["H", 0.8333, 0.5, 0.2528], ["H", 0.0, 0.8333, 0.2528], ["H", 0.0, 0.3333, 0.2528], ["Al", 0.8854, 0.0031, 0.8958], ["O", 0.1623, 0.8318, 0.623], ["Al", 0.8721, 0.0977, 0.8488], ["Ca", 0.9611, 0.7014, 0.8878], ["Al", 0.9056, 0.4103, 0.7457], ["O", 0.1747, 0.3025, 0.9659], ["O", 0.5802, 0.6865, 0.9227], ["N", 0.855, 0.6818, 0.6249], ["O", 0.3507, 0.7133, 0.8822], ["O", 0.5473, 0.4231, 0.7108], ["O", 0.3182, 0.4194, 0.7345], ["Al", 0.3445, 0.8337, 0.9065], ["O", 0.5039, 0.0306, 0.6234], ["Al", 0.7425, 0.5398, 0.7025], ["N", 0.7573, 0.0642, 0.9113], ["O", 0.4364, 0.1365, 0.8158], ["N", 0.5128, 0.4772, 0.8712], ["Ca", 0.013, 0.3035, 0.9356], ["Al", 0.2643, 0.4645, 0.8031], ["Ca", 0.3608, 0.14, 0.8828], ["O", 0.4771, 0.2972, 0.9212], ["Al", 0.5529, 0.5249, 0.834], ["N", 0.3238, 0.6314, 0.7824], ["O", 0.1998, 0.1135, 0.9205], ["Al", 0.4944, 0.1615, 0.943], ["Ca", 0.6814, 0.2889, 0.826], ["Al", 0.6902, 0.0191, 0.9478], ["O", 0.0038, 0.0045, 0.9678], ["N", 0.8211, 0.2629, 0.7737], ["O", 0.6886, 0.863, 0.9649], ["O", 0.2114, 0.504, 0.8369], ["N", 0.5074, 0.4958, 0.6291], ["O", 0.9832, 0.994, 0.6225], ["N", 0.1812, 0.843, 0.7308], ["O", 0.5322, 0.0286, 0.9642], ["O", 0.6636, 0.3245, 0.9635], ["N", 0.2802, 0.2616, 0.6778], ["O", 0.1512, 0.8439, 0.9643], ["O", 0.286, 0.4219, 0.9199], ["Al", 0.1517, 0.6812, 0.95], ["O", 0.5862, 0.6436, 0.7605], ["N", 0.8965, 0.7057, 0.7157], ["O", 0.921, 0.0947, 0.8135], ["Ca", 0.9673, 0.6402, 0.8078], ["Al", 0.0047, 0.8489, 0.6394], ["O", 0.5561, 0.3447, 0.7705], ["N", 0.0881, 0.9282, 0.6736], ["N", 0.7178, 0.5502, 0.8149], ["O", 0.659, 0.1735, 0.675], ["Al", 0.6566, 0.0878, 0.7597], ["O", 0.681, 0.6518, 0.6738], ["O", 0.5632, 0.7015, 0.8262], ["Al", 0.551, 0.6682, 0.6512], ["O", 0.9636, 0.3439, 0.7169], ["N", 0.6668, 0.8409, 0.6295], ["O", 0.7214, 0.0466, 0.7255], ["O", 0.2788, 0.1498, 0.7635], ["Al", 0.0963, 0.1029, 0.687], ["O", 0.0328, 0.5922, 0.7608], ["Ca", 0.8048, 0.8507, 0.7052], ["Al", 0.3106, 0.2861, 0.9409], ["O", 0.8317, 0.1651, 0.9669], ["Al", 0.8097, 0.4995, 0.9482], ["Al", 0.3878, 0.4253, 0.6985], ["Al", 0.5763, 0.3066, 0.7346], ["Al", 0.2429, 0.6773, 0.8495], ["N", 0.321, 0.6717, 0.9586], ["O", 0.8068, 0.9172, 0.8613], ["O", 0.4635, 0.4802, 0.9644], ["Al", 0.3309, 0.7132, 0.6919], ["Ca", 0.3371, 0.0266, 0.659], ["N", 0.1507, 0.6694, 0.6769], ["Al", 0.0736, 0.9553, 0.9394], ["Al", 0.3977, 0.2466, 0.7926], ["N", 0.9104, 0.8677, 0.9158], ["N", 0.5103, 0.1096, 0.7357], ["O", 0.3258, 0.68, 0.6241], ["Ca", 0.7999, 0.8387, 0.8067], ["O", 0.1805, 0.3339, 0.6235], ["O", 0.6168, 0.2698, 0.876], ["N", 0.4644, 0.0276, 0.9085], ["Al", 0.5804, 0.0495, 0.7033], ["Al", 0.4114, 0.5793, 0.9398], ["O", 0.0188, 0.5128, 0.6237], ["O", 0.7352, 0.1404, 0.8529], ["Al", 0.8343, 0.0113, 0.6414], ["Al", 0.4254, 0.9708, 0.8053], ["Al", 0.1869, 0.2431, 0.7489], ["O", 0.676, 0.3367, 0.6228], ["O", 0.0114, 0.1739, 0.8766], ["Al", 0.6074, 0.4139, 0.8943], ["O", 0.1322, 0.3144, 0.7801], ["N", 0.9081, 0.0785, 0.6765], ["Al", 0.9975, 0.7518, 0.7485], ["O", 0.7805, 0.5066, 0.9111], ["N", 0.9865, 0.5072, 0.9595], ["Al", 0.4064, 0.5973, 0.7508], ["N", 0.5794, 0.9582, 0.7892], ["Ca", 0.9447, 0.4132, 0.6715], ["N", 0.4045, 0.4097, 0.807], ["N", 0.806, 0.6555, 0.9633], ["Al", 0.7517, 0.7604, 0.9402], ["O", 0.7621, 0.42, 0.7298], ["O", 0.8136, 0.159, 0.6237], ["O", 0.1609, 0.7511, 0.915], ["Al", 0.4779, 0.7712, 0.804], ["Al", 0.3123, 0.0071, 0.7485], ["Al", 0.3215, 0.3211, 0.6406], ["Al", 0.6015, 0.5188, 0.7827], ["Al", 0.9097, 0.1597, 0.7119], ["O", 0.4481, 0.8983, 0.6855], ["Al", 0.6612, 0.176, 0.6383], ["O", 0.3425, 0.6934, 0.7296], ["O", 0.2908, 0.891, 0.7791], ["Ca", 0.2541, 0.389, 0.8731], ["Al", 0.0778, 0.7797, 0.6964], ["Al", 0.6516, 0.1246, 0.8875], ["Ca", 0.5798, 0.7399, 0.8761], ["Al", 0.9471, 0.2136, 0.7866], ["O", 0.3299, 0.1741, 0.6229], ["O", 0.9519, 0.8001, 0.7807], ["O", 0.3787, 0.8255, 0.8296], ["O", 0.355, 0.1685, 0.9661], ["Al", 0.1678, 0.671, 0.6384], ["O", 0.4117, 0.5997, 0.6807], ["O", 0.7785, 0.4745, 0.6712], ["N", 0.0431, 0.1164, 0.7267], ["Al", 0.7066, 0.5363, 0.6449], ["O", 0.083, 0.6838, 0.8504], ["Al", 0.2358, 0.7227, 0.7568]]}, "structure_after_r2scan": {"lattice_angstrom": [[9.228, 5.328, 0.0], [-9.228, 5.328, 0.0], [0.0, 0.0, 46.573]], "sites_fractional": [["Si", 1.0, 0.499, 0.5883], ["Si", 0.1668, 0.8327, 0.5863], ["Si", 0.9989, 0.0006, 0.5867], ["Si", 0.1691, 0.3339, 0.589], ["Si", 0.3341, 0.6677, 0.5887], ["Si", 0.3326, 0.1653, 0.5876], ["Si", 0.5029, 0.499, 0.5906], ["Si", 0.6635, 0.8292, 0.5924], ["Si", 0.4988, 0.0007, 0.5882], ["Si", 0.6675, 0.3346, 0.5869], ["Si", 0.8366, 0.6679, 0.589], ["Si", 0.8314, 0.166, 0.5872], ["C", 0.1664, 0.6658, 0.5744], ["C", 0.3329, 0.9992, 0.5746], ["C", 0.1662, 0.1664, 0.5745], ["C", 0.336, 0.5013, 0.5758], ["C", 0.5011, 0.8342, 0.5761], ["C", 0.4998, 0.3328, 0.5749], ["C", 0.6669, 0.6664, 0.5762], ["C", 0.83, 0.9982, 0.5756], ["C", 0.6664, 0.1669, 0.5743], ["C", 0.8343, 0.4999, 0.5746], ["C", 0.0016, 0.8353, 0.5743], ["C", 0.0001, 0.332, 0.5756], ["Si", 0.1666, 0.6663, 0.5341], ["Si", 0.3332, 0.9997, 0.5341], ["Si", 0.1666, 0.1667, 0.5342], ["Si", 0.3345, 0.5005, 0.535], ["Si", 0.5006, 0.8332, 0.5351], ["Si", 0.5, 0.3339, 0.5344], ["Si", 0.6659, 0.6665, 0.5353], ["Si", 0.8318, 0.9989, 0.5347], ["Si", 0.6666, 0.1666, 0.534], ["Si", 0.8334, 0.5001, 0.5343], ["Si", 0.0, 0.8335, 0.534], ["Si", 0.0001, 0.333, 0.5346], ["C", 0.1667, 0.5, 0.5209], ["C", 0.3333, 0.8333, 0.5209], ["C", 0.1667, 1.0, 0.5209], ["C", 0.3333, 0.3333, 0.5209], ["C", 0.5, 0.6667, 0.5209], ["C", 0.5, 0.1667, 0.5209], ["C", 0.6667, 0.5, 0.5209], ["C", 0.8333, 0.8333, 0.5209], ["C", 0.6667, 1.0, 0.5209], ["C", 0.8333, 0.3333, 0.5209], ["C", 0.0, 0.6667, 0.5209], ["C", 0.0, 0.1667, 0.5209], ["Si", 0.1667, 0.5, 0.4803], ["Si", 0.3333, 0.8333, 0.4803], ["Si", 0.1667, 1.0, 0.4803], ["Si", 0.3333, 0.3333, 0.4803], ["Si", 0.5, 0.6667, 0.4803], ["Si", 0.5, 0.1667, 0.4803], ["Si", 0.6667, 0.5, 0.4803], ["Si", 0.8333, 0.8333, 0.4803], ["Si", 0.6667, 1.0, 0.4803], ["Si", 0.8333, 0.3333, 0.4803], ["Si", 0.0, 0.6667, 0.4803], ["Si", 0.0, 0.1667, 0.4803], ["C", 0.1667, 0.6667, 0.4667], ["C", 0.3333, 0.0, 0.4667], ["C", 0.1667, 0.1667, 0.4667], ["C", 0.3333, 0.5, 0.4667], ["C", 0.5, 0.8333, 0.4667], ["C", 0.5, 0.3333, 0.4667], ["C", 0.6667, 0.6667, 0.4667], ["C", 0.8333, 0.0, 0.4667], ["C", 0.6667, 0.1667, 0.4667], ["C", 0.8333, 0.5, 0.4667], ["C", 0.0, 0.8333, 0.4667], ["C", 0.0, 0.3333, 0.4667], ["Si", 0.1667, 0.6667, 0.4262], ["Si", 0.3333, 0.0, 0.4262], ["Si", 0.1667, 0.1667, 0.4262], ["Si", 0.3333, 0.5, 0.4262], ["Si", 0.5, 0.8333, 0.4262], ["Si", 0.5, 0.3333, 0.4262], ["Si", 0.6667, 0.6667, 0.4262], ["Si", 0.8333, 0.0, 0.4262], ["Si", 0.6667, 0.1667, 0.4262], ["Si", 0.8333, 0.5, 0.4262], ["Si", 0.0, 0.8333, 0.4262], ["Si", 0.0, 0.3333, 0.4262], ["C", 1.0, 0.5, 0.4128], ["C", 0.1667, 0.8333, 0.4128], ["C", 0.0, 0.0, 0.4128], ["C", 0.1667, 0.3333, 0.4128], ["C", 0.3333, 0.6667, 0.4128], ["C", 0.3333, 0.1667, 0.4128], ["C", 0.5, 0.5, 0.4128], ["C", 0.6667, 0.8333, 0.4128], ["C", 0.5, 1.0, 0.4128], ["C", 0.6667, 0.3333, 0.4128], ["C", 0.8333, 0.6667, 0.4128], ["C", 0.8333, 0.1667, 0.4128], ["Si", 1.0, 0.5, 0.3722], ["Si", 0.1667, 0.8333, 0.3722], ["Si", 0.0, 0.0, 0.3722], ["Si", 0.1667, 0.3333, 0.3722], ["Si", 0.3333, 0.6667, 0.3722], ["Si", 0.3333, 0.1667, 0.3722], ["Si", 0.5, 0.5, 0.3722], ["Si", 0.6667, 0.8333, 0.3722], ["Si", 0.5, 1.0, 0.3722], ["Si", 0.6667, 0.3333, 0.3722], ["Si", 0.8333, 0.6667, 0.3722], ["Si", 0.8333, 0.1667, 0.3722], ["C", 0.1667, 0.6667, 0.3586], ["C", 0.3333, 0.0, 0.3586], ["C", 0.1667, 0.1667, 0.3586], ["C", 0.3333, 0.5, 0.3586], ["C", 0.5, 0.8333, 0.3586], ["C", 0.5, 0.3333, 0.3586], ["C", 0.6667, 0.6667, 0.3586], ["C", 0.8333, 0.0, 0.3586], ["C", 0.6667, 0.1667, 0.3586], ["C", 0.8333, 0.5, 0.3586], ["C", 0.0, 0.8333, 0.3586], ["C", 0.0, 0.3333, 0.3586], ["H", 0.1667, 0.6667, 0.3356], ["H", 0.3333, 0.0, 0.3356], ["H", 0.1667, 0.1667, 0.3356], ["H", 0.3333, 0.5, 0.3356], ["H", 0.5, 0.8333, 0.3356], ["H", 0.5, 0.3333, 0.3356], ["H", 0.6667, 0.6667, 0.3356], ["H", 0.8333, 0.0, 0.3356], ["H", 0.6667, 0.1667, 0.3356], ["H", 0.8333, 0.5, 0.3356], ["H", 0.0, 0.8333, 0.3356], ["H", 0.0, 0.3333, 0.3356], ["Si", 0.9958, 0.498, 0.9975], ["Si", 0.161, 0.8367, 0.0002], ["Si", 0.0007, 0.0002, 0.0019], ["Si", 0.1688, 0.327, 0.0001], ["Si", 0.3316, 0.6668, 0.9965], ["Si", 0.336, 0.1654, 0.0016], ["Si", 0.4936, 0.4964, 0.9994], ["Si", 0.6706, 0.8368, 0.0008], ["Si", 0.5042, 0.0019, 0.0005], ["Si", 0.6651, 0.3303, 0.0003], ["Si", 0.8266, 0.6643, 0.9991], ["Si", 0.8349, 0.1672, 0.0019], ["C", 0.165, 0.6678, 0.0113], ["C", 0.3344, 0.9979, 0.0132], ["C", 0.1697, 0.1643, 0.0149], ["C", 0.3306, 0.5007, 0.0128], ["C", 0.4998, 0.8328, 0.0121], ["C", 0.501, 0.3342, 0.0135], ["C", 0.6616, 0.6657, 0.013], ["C", 0.8345, 0.0011, 0.0149], ["C", 0.667, 0.1671, 0.0145], ["C", 0.8314, 0.498, 0.0128], ["C", 0.9954, 0.8307, 0.0142], ["C", 0.0029, 0.3349, 0.0125], ["Si", 0.1662, 0.6664, 0.053], ["Si", 0.3334, 0.9993, 0.0541], ["Si", 0.1675, 0.1664, 0.0546], ["Si", 0.3328, 0.5007, 0.0535], ["Si", 0.4995, 0.8326, 0.0535], ["Si", 0.5005, 0.3341, 0.0541], ["Si", 0.6654, 0.6664, 0.0538], ["Si", 0.8335, 0.9999, 0.0547], ["Si", 0.6666, 0.1669, 0.0546], ["Si", 0.8332, 0.4996, 0.0536], ["Si", 0.9989, 0.8322, 0.0542], ["Si", 0.001, 0.3343, 0.0536], ["C", 0.1667, 0.5, 0.0675], ["C", 0.3333, 0.8333, 0.0675], ["C", 0.1667, 1.0, 0.0675], ["C", 0.3333, 0.3333, 0.0675], ["C", 0.5, 0.6667, 0.0675], ["C", 0.5, 0.1667, 0.0675], ["C", 0.6667, 0.5, 0.0675], ["C", 0.8333, 0.8333, 0.0675], ["C", 0.6667, 1.0, 0.0675], ["C", 0.8333, 0.3333, 0.0675], ["C", 0.0, 0.6667, 0.0675], ["C", 0.0, 0.1667, 0.0675], ["Si", 0.1667, 0.5, 0.1081], ["Si", 0.3333, 0.8333, 0.1081], ["Si", 0.1667, 1.0, 0.1081], ["Si", 0.3333, 0.3333, 0.1081], ["Si", 0.5, 0.6667, 0.1081], ["Si", 0.5, 0.1667, 0.1081], ["Si", 0.6667, 0.5, 0.1081], ["Si", 0.8333, 0.8333, 0.1081], ["Si", 0.6667, 1.0, 0.1081], ["Si", 0.8333, 0.3333, 0.1081], ["Si", 0.0, 0.6667, 0.1081], ["Si", 0.0, 0.1667, 0.1081], ["C", 0.1667, 0.6667, 0.1217], ["C", 0.3333, 0.0, 0.1217], ["C", 0.1667, 0.1667, 0.1217], ["C", 0.3333, 0.5, 0.1217], ["C", 0.5, 0.8333, 0.1217], ["C", 0.5, 0.3333, 0.1217], ["C", 0.6667, 0.6667, 0.1217], ["C", 0.8333, 0.0, 0.1217], ["C", 0.6667, 0.1667, 0.1217], ["C", 0.8333, 0.5, 0.1217], ["C", 0.0, 0.8333, 0.1217], ["C", 0.0, 0.3333, 0.1217], ["Si", 0.1667, 0.6667, 0.1622], ["Si", 0.3333, 0.0, 0.1622], ["Si", 0.1667, 0.1667, 0.1622], ["Si", 0.3333, 0.5, 0.1622], ["Si", 0.5, 0.8333, 0.1622], ["Si", 0.5, 0.3333, 0.1622], ["Si", 0.6667, 0.6667, 0.1622], ["Si", 0.8333, 0.0, 0.1622], ["Si", 0.6667, 0.1667, 0.1622], ["Si", 0.8333, 0.5, 0.1622], ["Si", 0.0, 0.8333, 0.1622], ["Si", 0.0, 0.3333, 0.1622], ["C", 1.0, 0.5, 0.1756], ["C", 0.1667, 0.8333, 0.1756], ["C", 0.0, 0.0, 0.1756], ["C", 0.1667, 0.3333, 0.1756], ["C", 0.3333, 0.6667, 0.1756], ["C", 0.3333, 0.1667, 0.1756], ["C", 0.5, 0.5, 0.1756], ["C", 0.6667, 0.8333, 0.1756], ["C", 0.5, 1.0, 0.1756], ["C", 0.6667, 0.3333, 0.1756], ["C", 0.8333, 0.6667, 0.1756], ["C", 0.8333, 0.1667, 0.1756], ["Si", 1.0, 0.5, 0.2162], ["Si", 0.1667, 0.8333, 0.2162], ["Si", 0.0, 0.0, 0.2162], ["Si", 0.1667, 0.3333, 0.2162], ["Si", 0.3333, 0.6667, 0.2162], ["Si", 0.3333, 0.1667, 0.2162], ["Si", 0.5, 0.5, 0.2162], ["Si", 0.6667, 0.8333, 0.2162], ["Si", 0.5, 1.0, 0.2162], ["Si", 0.6667, 0.3333, 0.2162], ["Si", 0.8333, 0.6667, 0.2162], ["Si", 0.8333, 0.1667, 0.2162], ["C", 0.1667, 0.6667, 0.2298], ["C", 0.3333, 0.0, 0.2298], ["C", 0.1667, 0.1667, 0.2298], ["C", 0.3333, 0.5, 0.2298], ["C", 0.5, 0.8333, 0.2298], ["C", 0.5, 0.3333, 0.2298], ["C", 0.6667, 0.6667, 0.2298], ["C", 0.8333, 0.0, 0.2298], ["C", 0.6667, 0.1667, 0.2298], ["C", 0.8333, 0.5, 0.2298], ["C", 0.0, 0.8333, 0.2298], ["C", 0.0, 0.3333, 0.2298], ["H", 0.1667, 0.6667, 0.2528], ["H", 0.3333, 0.0, 0.2528], ["H", 0.1667, 0.1667, 0.2528], ["H", 0.3333, 0.5, 0.2528], ["H", 0.5, 0.8333, 0.2528], ["H", 0.5, 0.3333, 0.2528], ["H", 0.6667, 0.6667, 0.2528], ["H", 0.8333, 0.0, 0.2528], ["H", 0.6667, 0.1667, 0.2528], ["H", 0.8333, 0.5, 0.2528], ["H", 0.0, 0.8333, 0.2528], ["H", 0.0, 0.3333, 0.2528], ["Al", 0.8857, 0.9943, 0.8958], ["O", 0.1612, 0.8259, 0.623], ["Al", 0.8664, 0.0753, 0.8478], ["Ca", 0.9615, 0.6939, 0.888], ["Al", 0.9063, 0.3925, 0.7456], ["O", 0.1735, 0.2996, 0.9658], ["O", 0.58, 0.6813, 0.9226], ["N", 0.8544, 0.6728, 0.6248], ["O", 0.3484, 0.7001, 0.8824], ["O", 0.5479, 0.4028, 0.7103], ["O", 0.3193, 0.4013, 0.7345], ["Al", 0.3463, 0.8244, 0.9064], ["O", 0.5037, 0.0273, 0.6231], ["Al", 0.7444, 0.5207, 0.702], ["N", 0.764, 0.0623, 0.9117], ["O", 0.4364, 0.118, 0.8155], ["N", 0.5078, 0.4585, 0.8709], ["Ca", 0.0091, 0.2978, 0.9361], ["Al", 0.2632, 0.4457, 0.8029], ["Ca", 0.3625, 0.1298, 0.8832], ["O", 0.4779, 0.2878, 0.9211], ["Al", 0.5506, 0.5056, 0.8338], ["N", 0.3217, 0.6119, 0.782], ["O", 0.1994, 0.1086, 0.9203], ["Al", 0.4951, 0.1557, 0.9434], ["Ca", 0.6809, 0.2736, 0.826], ["Al", 0.6899, 0.0145, 0.9476], ["O", 0.0034, 0.0009, 0.9676], ["N", 0.8202, 0.2429, 0.7732], ["O", 0.6877, 0.8587, 0.9648], ["O", 0.2106, 0.4879, 0.8368], ["N", 0.5079, 0.4871, 0.6286], ["O", 0.9827, 0.987, 0.6226], ["N", 0.1816, 0.8232, 0.7308], ["O", 0.5315, 0.0245, 0.9643], ["O", 0.6633, 0.3207, 0.9637], ["N", 0.279, 0.2508, 0.6772], ["O", 0.1506, 0.8403, 0.9641], ["O", 0.2882, 0.4163, 0.9197], ["Al", 0.1522, 0.6773, 0.9501], ["O", 0.5864, 0.6257, 0.7606], ["N", 0.8978, 0.6858, 0.7155], ["O", 0.9141, 0.0678, 0.8124], ["Ca", 0.967, 0.6244, 0.808], ["Al", 0.0024, 0.84, 0.6392], ["O", 0.5556, 0.3251, 0.7704], ["N", 0.0835, 0.9141, 0.674], ["N", 0.7156, 0.5306, 0.8146], ["O", 0.6475, 0.1587, 0.675], ["Al", 0.6547, 0.0682, 0.7594], ["O", 0.6832, 0.6328, 0.6737], ["O", 0.5605, 0.6815, 0.8258], ["Al", 0.5576, 0.6565, 0.6512], ["O", 0.9663, 0.3298, 0.7167], ["N", 0.6676, 0.8325, 0.6298], ["O", 0.7203, 0.0304, 0.725], ["O", 0.277, 0.1306, 0.7633], ["Al", 0.0964, 0.0924, 0.6863], ["O", 0.032, 0.5735, 0.761], ["Ca", 0.8175, 0.8372, 0.7041], ["Al", 0.311, 0.2809, 0.9409], ["O", 0.8289, 0.1609, 0.967], ["Al", 0.8091, 0.4949, 0.9483], ["Al", 0.3909, 0.411, 0.6985], ["Al", 0.5772, 0.288, 0.7345], ["Al", 0.2415, 0.6611, 0.8498], ["N", 0.3201, 0.666, 0.9587], ["O", 0.801, 0.8996, 0.8624], ["O", 0.4623, 0.4753, 0.9644], ["Al", 0.3317, 0.6971, 0.6916], ["Ca", 0.3373, 0.0165, 0.6584], ["N", 0.1526, 0.6564, 0.6765], ["Al", 0.0734, 0.9505, 0.9395], ["Al", 0.3965, 0.2267, 0.7922], ["N", 0.9114, 0.8598, 0.9159], ["N", 0.5084, 0.09, 0.7357], ["O", 0.324, 0.6751, 0.6236], ["Ca", 0.7916, 0.8152, 0.8035], ["O", 0.1812, 0.3295, 0.6236], ["O", 0.6214, 0.26, 0.8762], ["N", 0.4688, 0.018, 0.9085], ["Al", 0.578, 0.0325, 0.7029], ["Al", 0.4109, 0.5741, 0.9397], ["O", 0.0182, 0.5069, 0.6233], ["O", 0.7334, 0.1238, 0.8525], ["Al", 0.8332, 0.0045, 0.6412], ["Al", 0.4256, 0.9523, 0.8052], ["Al", 0.1859, 0.2247, 0.7487], ["O", 0.6749, 0.3334, 0.6228], ["O", 0.0106, 0.157, 0.8746], ["Al", 0.6082, 0.4022, 0.8942], ["O", 0.1305, 0.2937, 0.7804], ["N", 0.9103, 0.0714, 0.676], ["Al", 0.9978, 0.7308, 0.7484], ["O", 0.7806, 0.4993, 0.911], ["N", 0.986, 0.5043, 0.9597], ["Al", 0.4068, 0.5799, 0.7506], ["N", 0.5775, 0.9371, 0.7886], ["Ca", 0.9558, 0.3991, 0.6705], ["N", 0.4047, 0.3916, 0.8062], ["N", 0.8035, 0.6495, 0.9632], ["Al", 0.7512, 0.7548, 0.9402], ["O", 0.7624, 0.4008, 0.7297], ["O", 0.8117, 0.1539, 0.6239], ["O", 0.1624, 0.7438, 0.9148], ["Al", 0.4746, 0.7514, 0.8038], ["Al", 0.3106, 0.9873, 0.7486], ["Al", 0.3217, 0.3145, 0.6403], ["Al", 0.5984, 0.498, 0.7826], ["Al", 0.9086, 0.1448, 0.7119], ["O", 0.4477, 0.8814, 0.6853], ["Al", 0.6598, 0.1714, 0.6384], ["O", 0.3422, 0.6744, 0.7292], ["O", 0.29, 0.8719, 0.7792], ["Ca", 0.2468, 0.37, 0.8735], ["Al", 0.0789, 0.7642, 0.6963], ["Al", 0.6551, 0.1148, 0.8874], ["Ca", 0.5753, 0.7211, 0.8755], ["Al", 0.9449, 0.1925, 0.7865], ["O", 0.329, 0.1675, 0.6227], ["O", 0.9512, 0.7805, 0.7802], ["O", 0.3774, 0.8065, 0.8294], ["O", 0.3544, 0.165, 0.9661], ["Al", 0.1671, 0.6642, 0.638], ["O", 0.4155, 0.5855, 0.6806], ["O", 0.7858, 0.4591, 0.6707], ["N", 0.0411, 0.0989, 0.7263], ["Al", 0.7111, 0.5192, 0.6443], ["O", 0.0826, 0.6695, 0.8508], ["Al", 0.2362, 0.7043, 0.7566]]}, "definitions": "The barrier for holes is the channel's valence edge less the insulator's, and that for electrons is the insulator's conduction edge less the channel's. By our own rule, the glass's valence edge passes over one filled level for every 20 anions, which in oxides usually puts it 0.2 to 0.7 eV under the highest, and with nitrogen can put it further. Its conduction edge passes over up to as many empty levels that are spread over fewer than ten atoms.", "run_times": ["r²SCAN and HSE06 on the channel's crystal (8 atoms): 8 s on 16 vCPUs (Intel Xeon).", "melt, quench and vibrations of the glass with PET-MAD, 6 runs (122 atoms): 1,854 to 3,709 s each on 4 vCPUs (AMD EPYC).", "r²SCAN relaxation of the glass in the DFT code, 6 runs (122 atoms): 168 to 503 s each on 16 vCPUs (AMD EPYC, Intel Xeon).", "levels of the glass in the DFT code, once with HSE06 and twice with dielectric-dependent PBE0, 6 runs (122 atoms): 201 to 718 s each on 16 vCPUs (Intel Xeon).", "melt and quench of the insulator on the channel with PET-MAD, 10 runs (298 atoms): 1,309 to 1,564 s each on 16 vCPUs (AMD EPYC).", "r²SCAN relaxation of the stack in the DFT code, 10 runs (394 atoms): 174 to 1,010 s each on 16 vCPUs (AMD EPYC, Intel Xeon)."]}